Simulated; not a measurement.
{"formula": "Al2S3", "space_group": "Cmc2_1", "property": "effective masses", "method": {"name": "r²SCAN+rVV10 without spin–orbit coupling or phonons, as the bare bands' conductivity masses, averaged over each edge's carriers at 300 K", "program": "The DFT code and BoltzTraP2 26.3.1", "known_error": "In our tests against HSE06 with spin–orbit coupling, r²SCAN's mean masses were 8% off for the electrons of 12 semiconductors and 13% off for the holes of nine, which were mostly too light."}, "notes": ["The layers lie in the ac plane.", "A carrier's mass is the harmonic mean over directions.", "The distance to the next band is the least at one k-point, among the states within 0.1 eV of the edge.", "Coordinates of k are in the reciprocal axes of the conventional cell.", "The remaining notes are on the crystal's structure and ground state.", "The gap in r²SCAN+rVV10 is typically 20 to 30% too narrow, by our tests."], "caution": "The crystal's structure or ground state is in some doubt; see the notes after the results.", "values": {"electron_mass_mₑ": 0.58, "electron_masses_by_direction_mₑ": {"along c": 0.42, "along a": 0.66, "along b": 0.78}, "electron_mass_within_layers_mₑ": 0.52, "electron_density_of_states_mass_mₑ": 0.93, "effective_density_of_conduction_states_at_300_K_per_cm3": 2.3e+19, "conduction_bottom_at": "near k = (0.33, 1, 0)", "distance_to_the_next_conduction_band_eV": 1.07, "hole_mass_mₑ": 1.4, "hole_masses_by_direction_mₑ": {"along b": 0.65, "along a": 2.5, "along c": 3.9}, "hole_mass_within_layers_mₑ": 3.0, "hole_density_of_states_mass_mₑ": 2.5, "effective_density_of_valence_states_at_300_K_per_cm3": 1e+20, "valence_top_at": "Γ", "distance_to_the_next_valence_band_eV": 0.14}, "structure": {"cell": {"a": 3.592, "b": 18.601, "c": 5.858}, "sites": [["Al", "4a", 0, 0.1184, 0], ["Al", "4a", 0, 0.33, 0.0665], ["S", "4a", 0, 0.1134, 0.3766], ["S", "4a", 0, 0.2251, 0.8042], ["S", "4a", 0, 0.4322, 0.3374]], "relaxed_in": "r²SCAN+rVV10", "starting_structure": "a calculated one from the Alexandria database"}, "ground_state": {"method": "r²SCAN+rVV10", "program": "dft", "energy_above_hull_meV_per_atom": 15, "magnetic_order": "none"}, "notes_on_the_results": {"notes": ["The remaining notes are on the crystal's structure and ground state.", "The crystal lies 15 meV per atom above another structure of this formula, one from the Materials Project in space group I4_1/amd."]}, "run_times": {"this_property": ["r²SCAN+rVV10 single point with band energies, 3 runs (10 atoms, 60 k-points): from 6 s (bands at 2 k-points) to 14 s (bands at 62 k-points) on 4 vCPUs (AMD EPYC), summing to 31 s.", "r²SCAN+rVV10 single point with band energies, 4 runs (10 atoms, 60 k-points): from 9 s (bands at 273 k-points) to 13 s (bands at 320 k-points) on 16 vCPUs, summing to 42 s.", "BoltzTraP2, band interpolation and Boltzmann transport (10 atoms, 5 bands, 586 irreducible k-points): 27 s on 4 vCPUs (AMD EPYC).", "Together these used 15 vCPU-minutes."]}}